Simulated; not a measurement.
{"formula": "Ca2CoIrN2", "space_group": "Pmmm", "property": "relaxed structure and formation energy", "method": {"name": "r²SCAN", "program": "dft", "known_error": "On magnetic metals in our tests, it missed measured formation enthalpies by 0.08 eV per atom and volumes by 2% on average. Its competing phases and elements may have used one too. Put on one zero, their energies agreed within 0.13 meV per atom in nine of ten, but about one magnetic run in fifty ended in another state."}, "notes": ["A learned potential took the relaxation's first steps, and DFT finished it. No distortion of lower symmetry was looked for, except any that an order of spins or orbitals brings, so the crystal may be unstable against one.", "The values with spin–orbit coupling rest on a further run, with no atom moved and the spins started along c. All the others leave it out.", "The hull is built from a list of measured and predicted phases of these elements, in the same method. Most of those were relaxed by a learned potential and then loosely by DFT, which in a few left the potential's cell as it was.", "In our tests the cohesive energies of 22 transition metals missed by 0.4 eV per atom on average, and a compound carries its elements' errors in proportion.", "The states at the Fermi level are averaged over about 0.1 eV.", "A label such as N1 counts that element's sites, in the structure's order.", "Our list of phases has no other structure of this formula, so none was compared.", "r²SCAN can give a metal moments that are too large, or that the real one lacks, and can choose the wrong order."], "caution": "Some of these results are doubtful; see the notes after them.", "values": {"formation_energy_eV_per_atom": -0.732, "energy_above_hull_meV_per_atom": 1, "cohesive_energy_eV_per_atom": 5.0, "band_gap_eV": 0.0, "states_at_fermi_level_per_eV_per_atom": 0.21, "unenhanced_sommerfeld_coefficient_mJ_per_K2_per_mol_of_atoms": 0.48, "density_g_per_cm3": 6.32, "volume_Å3_per_atom": 15.73, "magnetic_order": "antiferromagnetic", "kind_of_order_is_decided_in_this_method": true, "net_moment_μB_per_formula_unit": 0.0, "formation_energy_with_spin_orbit_eV_per_atom": -0.727, "band_gap_with_spin_orbit_eV": 0.0, "states_at_fermi_level_with_spin_orbit_per_eV_per_atom": 0.16, "dimensions_of_bonding": 3, "is_polar": false, "nearest_neighbours_Å": {"Co–N": 1.78, "Ir–N": 1.86, "Ca–N": 2.54}, "neighbours": {"Ca": "4 N (2 at 2.54 and 2 at 2.55 Å), 4 Co at 3.11 Å and 4 Ir at 3.15 Å [CaN₄ tetrahedron, angles 89 to 119°]", "Co": "2 N at 1.78 Å (180° apart) and 8 Ca at 3.11 Å", "Ir": "2 N at 1.86 Å (180° apart) and 8 Ca at 3.15 Å", "N1": "2 Ir at 1.86 Å (180° apart) and 4 Ca at 2.54 Å [NIr₂Ca₄ octahedron]", "N2": "2 Co at 1.78 Å (180° apart) and 4 Ca at 2.55 Å [NCo₂Ca₄ octahedron, angles 87 to 93°]"}, "shortest_distances_of_other_pairs_Å": {"Ca–Ca": 3.51, "Co–Co": 3.56, "Ir–Ir": 3.56, "Co–Ir": 3.57}, "lowest_mixture_of_other_formulas": [{"formula": "CaCoN", "space_group": "P4_2/mmc", "share_of_atoms": 0.5, "formation_energy_eV_per_atom": -0.709, "structure_is_by_analogy": true}, {"formula": "CaIrN", "space_group": "P4_2/mmc", "share_of_atoms": 0.5, "formation_energy_eV_per_atom": -0.755, "structure_is_from": "OQMD"}], "energy_above_that_mixture_meV_per_atom": 1}, "structure": {"cell": {"a": 3.564, "b": 3.71, "c": 7.14}, "sites": [["Ca", "2q", 0, 0, 0.2455], ["Co", "1f", 0.5, 0.5, 0], ["Ir", "1h", 0.5, 0.5, 0.5], ["N", "1d", 0.5, 0, 0.5], ["N", "1e", 0, 0.5, 0]], "relaxed_in": "r²SCAN", "before_relaxation": {"source": "a calculated one from the Open Quantum Materials Database", "space_group": "Pmmm", "cell": {"a": 3.505, "b": 3.744, "c": 7.111}, "sites": [["Ca", "2q", 0, 0, 0.2411], ["Co", "1f", 0.5, 0.5, 0], ["Ir", "1h", 0.5, 0.5, 0.5], ["N", "1d", 0.5, 0, 0.5], ["N", "1e", 0, 0.5, 0]]}}, "notes_on_the_results": {"notes": ["Through its 4 N, Ca shares edges with 2 Ca, and corners with 8 Ca (Ca–N–Ca 89 to 180°). That count leaves out Co and Ir.", "The formation energy is relative to fcc Ca, ferromagnetic fcc Co (lower in r²SCAN than its usual form), fcc Ir and N₂ molecules.", "It has no gap, as the valence and conduction bands overlap, by at least 0.56 eV.", "With spin–orbit coupling it has no gap, as the valence and conduction bands overlap by at least 0.35 eV. Without it there is none, as they overlap by at least 0.56 eV. The two overlaps come from different k-points, so a change in them needn't all be the coupling's.", "Without a U, r²SCAN may turn an insulating nitride with moments into a metal: in our tests HSE06 opened a gap of over 0.3 eV in 12 of 40 such metals."]}, "run_times": {"relaxation_and_ground_state": ["The learned potential PET-OMat, first guess at the structure, which DFT may not use (6 atoms): 13 s on 4 vCPUs (Intel Xeon).", "r²SCAN single point, 9 runs (6 atoms): from 5 s (448 k-points, light settings) to 15 s (900 k-points, spin-polarised) on 4 vCPUs (AMD EPYC), summing to 80 s.", "r²SCAN single point, 11 runs (spin-polarised): from 7 s (12 atoms, 224 k-points, light settings) to 29 s (24 atoms, 162 k-points, light settings) on 16 vCPUs (AMD EPYC), summing to 2.9 min.", "r²SCAN relaxation, 5 runs (spin-polarised): from 15 s (6 atoms, 432 k-points, 7 steps) to 41 s (12 atoms, 512 k-points, 5 steps) on 16 vCPUs (AMD EPYC), summing to 1.9 min.", "r²SCAN single point with band energies, 4 runs (12 atoms, 512 k-points, spin-polarised): from 20 s (bands at 24 k-points) to 84 s (bands at 622 k-points) on 16 vCPUs (AMD EPYC), summing to 2.9 min.", "r²SCAN single point with density of states (12 atoms, 96 k-points, 768-point k-mesh for the density of states, spin-polarised): 19 s on 16 vCPUs (AMD EPYC).", "r²SCAN+SOC single point with density of states (12 atoms, 96 k-points, 768-point k-mesh for the density of states): 2.9 min on 16 vCPUs (AMD EPYC).", "r²SCAN+SOC single point with band energies (12 atoms, 96 k-points, bands at 11 k-points): 75 s on 16 vCPUs (AMD EPYC).", "Together these used 3.3 vCPU-hours."]}}